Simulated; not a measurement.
{"formula": "Cd3BeSe4", "space_group": "P-43m", "property": "point defect", "of": {"defect": "Cd vacancy"}, "method": {"name": "HSE06 supercell at one k-point, with the atoms held where r²SCAN+rVV10 left them after a search in PBEsol, and corrected for its size", "program": "VASP 6.6.1, with our DFT code for the band gap and the permittivities, and pydefect 0.10.1 for the correction", "known_error": "This sort of defect wasn't checked systematically, but donors' levels deeper than 0.1 eV were 0.3 eV from measured ones on average, and anion vacancies' 0.5 eV; it binds localised holes less deeply than our study in r²SCAN, by up to 2 eV in the widest gaps."}, "notes": ["Charges from +4 to −2 were calculated, in a supercell of 48 atoms whose images lie 10.1 Å apart. There, at one mean-value k-point, away from Γ, VASP relaxed 30 defect structures with PBEsol, and then, with r²SCAN+rVV10, the best at each charge that the defect held. A relaxation stops, often at its first step in the second functional, once it is predicted to gain under 4 meV more in the first or 8 meV in the second, and that gain is counted. One that runs out of steps may have up to 50 meV left. The size correction (after Kumagai and Oba) uses a static permittivity of 9.6.", "At a charge of 0 or above, the vacancy's holes can bond the anions around it in many ways. So further starting structures brought those anions together, or moved one towards the empty site. The most promising new structures, if any, were also relaxed in r²SCAN+rVV10, and count where it finds them clearly lower. A still lower one isn't ruled out.", "The remaining notes are on the crystal's structure and ground state.", "The gap in r²SCAN+rVV10 is typically 20 to 30% too narrow, by our tests."], "caution": "Some of these results are doubtful; see the notes after them.", "values": {"host_band_gap_eV": 2.12, "stable_charges": [2, 0, -2], "further_charges_may_be_stable": true, "transition_levels": [{"charges": "+2/0", "above_valence_band_eV": 0.52, "below_conduction_band_eV": 1.6}, {"charges": "0/-2", "above_valence_band_eV": 1.02, "below_conduction_band_eV": 1.1}]}, "structure": {"cell": {"a": 5.855}, "sites": [["Cd", "3c", 0, 0.5, 0.5], ["Be", "1a", 0, 0, 0], ["Se", "4e", 0.2238, 0.2238, 0.2238]], "relaxed_in": "r²SCAN+rVV10", "starting_structure": "a calculated one from the Alexandria database"}, "ground_state": {"method": "r²SCAN+rVV10", "program": "our DFT code", "energy_above_hull_meV_per_atom": 37, "magnetic_order": "none"}, "notes_on_the_results": {"notes": ["VASP then ran HSE06 on five of the defect's structures and on the perfect cell, with the atoms held. Those are the states that were stable in r²SCAN or might become so, and the hybrid hasn't tested any other charge. The valence-band top is the perfect cell's highest level, moved by r²SCAN's step from its k-point to the true top, and the gap of 2.1 eV is HSE06's by our DFT code.", "As the Fermi level rises through the gap, the defect's charge goes from +2 to 0, then −2. (+2/0) lies 0.52 eV above the valence-band top and 1.60 eV below the conduction-band bottom. It takes more than one electron at once, and there the charge +1 lies at most 0.52 eV higher (which is what a free hole adds to the charge of 0), so the size of any negative U isn't known. (0/−2) lies 1.02 eV above the valence-band top and 1.10 eV below the conduction-band bottom. It takes more than one electron at once (negative U), and there the charge −1 lies 0.12 eV higher.", "Counting from the valence-band top, the study from r²SCAN+rVV10's energies, in the same gap, has (+2/0) at 0.36 eV; (0/−1) unsettled at 0.62 eV; (−1/−2) at 1.12 eV. That study's energy at a charge of −1 isn't plain r²SCAN's, whose self-interaction tends to spread a carrier. The trapped hole's energy is taken from its orbital, as calculated in the same structure without that carrier.", "At a charge of −2, its 4 nearest Se (at first 2.64 Å away) move about 0.2 Å inwards. At a charge of 0, one Se atom nearby moves 1.1 Å towards the site, and then has 1 Se at 2.40 Å and 2 Cd at 2.64 Å, while one other Se atom moves 1.0 Å towards the site. At a charge of +2, one Se atom nearby moves 3.2 Å, into the empty site, and then has 3 Se at 2.43 to 2.69 Å.", "With self-interaction taken out, the study in r²SCAN traps a hole 1.12 eV from the valence-band top, at a charge of −1. Methods can differ by half an eV or more on such a carrier, even on one structure.", "At a charge of +2 it has in effect become Se on Cd's site beside a vacancy of Se. No barrier to that change was calculated, so a plain vacancy may persist, with other levels. Only the nearest neighbours are listed, so longer bonds may be left out."]}, "run_times": {"this_property": ["Our DFT code, r²SCAN single point, 2 runs (8 atoms): 6 s (54 k-points) and 11 s (256 k-points) on 4 vCPUs (AMD EPYC).", "Our DFT code, r²SCAN single point with band energies, 2 runs (8 atoms, 54 k-points): 7 s (bands at 6 k-points) and 8 s (bands at 19 k-points) on 4 vCPUs (AMD EPYC).", "Our DFT code, HSE06 single point with band energies (8 atoms, 54 k-points, bands at 1 k-point): 24 s on 16 vCPUs (AMD EPYC).", "Our DFT code, r²SCAN single point with band energies (8 atoms, 5×5×5 k-mesh, bands at 4 k-points): 7 s on 4 vCPUs (AMD EPYC).", "Our DFT code, r²SCAN DFPT Γ-point phonons, permittivity and Born charges with their ground state (8 atoms, 5×5×5 k-mesh, further k-points of its own for the field's response): 39 s on 16 vCPUs (AMD EPYC).", "pydefect, finite-size charge corrections, 40 runs: 2 to 5 s each on 4 vCPUs, summing to 96 s.", "Its runs, timed or not, include those on the perfect crystal, and the semilocal search for the defect's structures."]}}